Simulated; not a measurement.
{"formula": "NaCuMgF6", "space_group": "P312", "property": "Bader charges", "method": {"name": "r²SCAN, with Bader's analysis of the density", "program": "our DFT code", "known_error": "In our tests on over 100 crystals, our DFT code's and VASP's mean charges of an element differed by 0.01 e in the median, and by about 0.3 e at most, in perchlorates, where our DFT code's match a calculation with all the electrons."}, "notes": ["A Bader charge is not an oxidation state: in a salt it's usually smaller, and in an alloy it also counts how the atoms share the space.", "Our own script averages the atoms' charges, and gives any maximum of the density on a bond between two like atoms of a non-metal or metalloid to those atoms.", "The remaining notes are on the crystal's structure and ground state.", "r²SCAN can choose the wrong magnetic order, or give one to a crystal that really has none."], "caution": "The crystal's structure or ground state is in some doubt; see the notes after the results.", "structure": {"cell": {"a": 5.11, "c": 4.858}, "sites": [["Na", "1a", 0, 0, 0], ["Cu", "1d", "1/3", "2/3", 0.5], ["Mg", "1f", "2/3", "1/3", 0.5], ["F", "6l", 0.0133, 0.3692, 0.2853]], "relaxed_in": "r²SCAN", "starting_structure": "a calculated one from the Alexandria database"}, "values": {"mean_charges_e": {"Na": 0.92, "Cu": 1.75, "Mg": 1.79, "F": -0.74}, "mean_basin_volumes_Å3": {"Na": 8.4, "Cu": 7.0, "Mg": 4.5, "F": 15.0}}, "ground_state": {"method": "r²SCAN", "program": "our DFT code", "energy_above_hull_meV_per_atom": 0, "magnetic_order": "antiferromagnetic"}, "notes_on_the_results": {"notes": ["The remaining notes are on the crystal's structure and ground state.", "Without a U, the gap in r²SCAN of a compound with moments on an open d shell can be several times too narrow."]}, "run_times": {"this_property": ["Our DFT code, r²SCAN single point with Bader charges (18 atoms, 256 k-points, spin-polarised): 23 s on 16 vCPUs (Intel Xeon)."]}}